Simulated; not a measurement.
{"formula": "CuCrO2", "space_group": "R-3m", "property": "surface energy and band edges", "of": {"face": "(0 1 -1 5)", "termination": "half a plane of Cu, with CrO2 at 1.03 Å beneath it as cut"}, "method": {"name": "r²SCAN+U (U = 1 eV on Cr) on a slab, with HSE06 for the band edges that are marked so", "program": "dft", "known_error": "Magnets with a gap are untested, and on ten faces of other crystals ionisation energies were on average 0.8 eV too low in r²SCAN and 0.4 eV off in HSE06, and up to 1.7 and 1.1 too low. No slab in those tests had a U."}, "notes": ["The slab was started in the crystal's magnetic order, and no other was tried at the face.", "The band edges are the crystal's own, and leave out the face's states in the gap.", "The moments are sizes, for each element's outermost atoms, however deep those lie. Each is within a sphere whose radius is about 0.4 of its atom's shortest bond, so a change in that bond at the face changes the value by that alone.", "The cut leaves half of one plane on each side, and a face that ends in a whole plane can have very different values.", "The cut breaks 9.4 Cr–O (1.99 Å) and 4.7 Cu–O (1.84 Å) bonds per nm², for the two new faces together.", "With a U, the d or f electrons at a face may have several states, and no other was sought.", "The slab is bare and stoichiometric. A learned potential (PET-OMat) chose its cut and starting positions, from which r²SCAN+U relaxed it, with its middle held. A reconstruction may have been missed.", "The remaining notes are on the crystal's structure and ground state.", "In our tests on oxides, the gap in r²SCAN with a U missed measured ones by 0.5 eV on average, and was about as often too wide as too narrow.", "r²SCAN+U can choose the wrong magnetic order, or give one to a crystal that really has none."], "caution": "The crystal's structure or ground state is in some doubt; see the notes after the results.", "structure": {"cell": {"a": 2.972, "c": 17.095}, "sites": [["Cu", "3a", 0, 0, 0], ["Cr", "3b", 0, 0, 0.5], ["O", "6c", 0, 0, 0.1074]], "relaxed_in": "r²SCAN+U (U = 1 eV on Cr)", "starting_structure": "a measured one from the Crystallography Open Database", "slab": {"atoms": 144, "thickness_A": 18.5, "surface_cell": {"a": 7.3, "b": 11.85, "gamma": 78.4}}}, "values": {"surface_energy_J_per_m2": 1.56, "ionisation_energy_eV": 4.74, "electron_affinity_eV": 2.71, "ionisation_energy_hse06_eV": 5.34, "electron_affinity_hse06_eV": 2.08, "gap_at_face_eV": 1.14, "empty_surface_states_below_conduction_bottom_eV": 0.88, "tensile_surface_stress_averaged_over_directions_N_per_m": 0.5, "outer_atoms_move_out_from_slab_middle_A": {"Cu": -0.67}, "moment_within_spheres_of_topmost_atoms_μB": {"Cr": 2.36}, "their_moment_within_spheres_in_the_crystal_μB": {"Cr": 2.44}}, "ground_state": {"method": "r²SCAN+U", "program": "dft", "energy_above_hull_meV_per_atom": 0, "magnetic_order": "antiferromagnetic"}, "notes_on_the_results": {"notes": ["The remaining notes are on the crystal's structure and ground state.", "In its magnetic order, a distortion strains the crystal by up to 0.7%, which is averaged out in the structure that is given."]}, "run_times": {"this_property": ["The learned potential PET-OMat, first guess at the structure, which DFT may not use (8 atoms): 7 s on 4 vCPUs (Intel Xeon).", "The learned potential PET-OMat, screening and relaxations of candidate slabs, 3 runs (at most 96 atoms): from 30 s (1 face) to 2.6 min (12 faces) on 16 vCPUs, summing to 4.9 min.", "r²SCAN+U relaxation in a fixed cell, 6 runs (spin-polarised, cell with vacuum): from 23 s (24 atoms, 18 k-points, 4 steps) to 6.3 min (144 atoms, 6 k-points, 4 steps) on 16 vCPUs (AMD EPYC), summing to 12 min.", "r²SCAN+U single point, 9 runs (spin-polarised): from 26 s (24 atoms, 28 k-points, cell with vacuum) to 4.8 min (144 atoms, 6 k-points, cell with vacuum) on 16 vCPUs (AMD EPYC), summing to 14 min.", "r²SCAN+U single point, 6 runs (spin-polarised): from 8 s (8 atoms, 140 k-points) to 39 s (32 atoms, 9 k-points, cell with vacuum) on 4 vCPUs (AMD EPYC), summing to 2.0 min.", "r²SCAN+U single point (72 atoms, 80 k-points, spin-polarised, cell with vacuum): 5.0 min on 32 vCPUs (AMD EPYC).", "r²SCAN+U single point with band energies, 3 runs (spin-polarised, cell with vacuum): from 96 s (48 atoms, 16 k-points, bands at 38 k-points) to 14 min (144 atoms, 6 k-points, bands at 17 k-points) on 16 vCPUs (AMD EPYC), summing to 18 min.", "r²SCAN+U single point with band energies (8 atoms, 80 k-points, bands at 1 k-point, spin-polarised): 7 s on 4 vCPUs (AMD EPYC).", "HSE06 single point with band energies, 2 runs (8 atoms, 80 k-points, spin-polarised): 12 s (bands at 2 k-points) and 28 s (bands at 7 k-points) on 16 vCPUs (AMD EPYC).", "HSE06 single point, 2 runs (spin-polarised, cell with vacuum): 7.8 min (24 atoms, 15 k-points) and 19 min (32 atoms, 9 k-points) on 16 vCPUs (AMD EPYC).", "HSE06 single point (96 atoms, 4 k-points, spin-polarised, cell with vacuum): 4.9 h on 32 vCPUs (Intel Xeon).", "Together these used 178 vCPU-hours.", "These runs were for 4 cuts of its faces together."]}}